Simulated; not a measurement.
{"formula": "La2Zn6Ge3", "space_group": "P-62m", "property": "optical response and colour of a metal", "method": {"name": "r²SCAN", "program": "dft", "known_error": "In our tests on 21 metals, its reflectance near 633 nm missed the measured one by 4 percentage points in the median, but by 19 to 28 in copper, TiN and AuAl₂, and in an earlier test by 38 in VN."}, "notes": ["The spectrum is that of independent particles, without local fields or spin–orbit coupling. The free electrons' damping isn't calculated, but taken as 0.1 eV. The transitions between bands are smeared by 0.1 eV, and their lifetimes, which would smooth peaks and dips, are left out.", "A reflectance is a flat surface's at normal incidence, and the colour is that of its mirror reflection in daylight. They and ε are means over polarisations. The film is free-standing and has that mean ε, and the sunlight is AM1.5G. The sphere is far smaller than the wavelength, and a value for a range is a mean over photon energy.", "r²SCAN misplaces the f levels of La, so the transitions from or to them are unreliable."], "caution": "Some of these results are doubtful; see the notes after them.", "structure": {"cell": {"a": 7.673, "c": 4.136}, "sites": [["La", "2c", "1/3", "2/3", 0], ["Zn", "3f", 0.1872, 0, 0], ["Zn", "3g", 0.7109, 0, 0.5], ["Ge", "3g", 0.3769, 0, 0.5]], "relaxed_in": "r²SCAN", "starting_structure": "a measured one from the Crystallography Open Database"}, "values": {"unscreened_plasma_energy_of_free_electrons_eV": null, "polarisation_of_plasmon_and_onset": "none, as they are those of the mean ε", "lowest_plasmon_eV": null, "interband_onset_eV": null, "reflectance_percent": {"450 nm": 59, "550 nm": 62, "633 nm": 58, "650 nm": 57}, "permittivity_at_633_nm": {"ε1": 15, "ε2": 36}, "interband_ε2": {"0.5 eV": 10, "0.75 eV": 23, "1 eV": 25, "1.25 eV": 28, "1.5 eV": 30, "2 eV": 37, "3 eV": 21, "5 eV": 8.8}, "colour_CIELAB": {"L*": 82, "a*": -3, "b*": 2, "C*": 3}, "sunlight_absorbed_by_an_opaque_piece_percent": 42, "daylight_through_a_10_nm_film_percent": 11, "width_of_hyperbolic_range_eV": 0.0, "absorption_of_a_small_sphere_in_water_um2_per_um3": {"400 to 700 nm": 9.2, "700 to 1350 nm": 2.4}, "mean_interband_ε2_from_800_to_2500_nm": 24}, "ground_state": {"method": "r²SCAN", "program": "dft", "energy_above_hull_meV_per_atom": 0, "magnetic_order": "none"}, "notes_on_the_results": {"notes": ["In this method it is a semimetal, whose few free carriers depend on how the Fermi level is smeared. Their plasma energy comes out about 1.4 eV (1.3 across c and 1.6 along c), which is too rough to count as a value, and the plasmon gets none either.", "Up to 8 eV, the mean ε₂ of the transitions between bands has a local peak of 37 at 2.0 eV. It is already over 1 at 0.3 eV, the lowest energy that is looked at, so no onset is given.", "At 633 nm, depending on the polarisation, it reflects 55% across c and 65% along c, a contrast of 10 points.", "The absorption of a small sphere of it in water has no strong, clear peak between 0.5 and 5 eV, but rises to 57 μm² per μm³ by 5 eV. The sphere's plasmon needs ε₁ near −3.5 and a small ε₂.", "From 2.07 eV to 2.40 eV, ε₁ is negative for one polarisation and positive for another. But to count as hyperbolic it has to be larger in size than ε₂ in both, and no such range is 0.05 eV wide. Within that stretch it comes nearest at 2.29 eV, where ε is 8.8 + 38i across c and −7.1 + 31i along c."]}, "run_times": {"this_property": ["r²SCAN single point with independent-particle optics (11 atoms, 396 k-points, 86 empty bands): 42 min on 4 vCPUs (AMD EPYC)."]}}